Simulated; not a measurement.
{"formula": "CsFe2Br8", "space_group": "C2/m", "property": "orbital make-up of the electronic states", "method": {"name": "r²SCAN+U+rVV10 (U = 2.5 eV on Fe), with Löwdin's projections of the states", "program": "our DFT code", "known_error": "In our tests on eleven compounds of Cr to Ni, VASP's U, which acts on other orbitals than our DFT code's, gave the d states 1 to 9 points more of the valence edge, in one made the lowest empty state another band's, and moved the d states' centre up by up to 0.4 eV and the anion's p down by up to 0.6 in the five where those were compared, while another choice of orbitals often changes a share by 10 to 60% of itself."}, "notes": ["Our DFT code projects the states on free atoms' orbitals, made orthogonal by Löwdin's method, and our own script averages over energy, so counts and shares are approximate.", "A shell's centre is the mean energy of the middle 80% of its filled states, over all its element's atoms, and its marks are the means around their 10% and 90% points. Its count includes its share of the bonds, so a formally empty shell has one too.", "Energies are from the Fermi level, and states are counted down to −12 eV, or −17 for Cs 5p and Br 4p. A shell may have gaps between its marks, so its centre is a mean and needn't be a level. Weight in a distant band can pull a mark far out, and the centre too.", "The U lowers the filled states of the shell that it acts on and raises the empty ones, so these figures depend on its size.", "Densities of states are of both spins, and are converged to about 5%, except beside narrow peaks and in dips. Those at the Fermi level are averaged over about 0.1 eV, so beside a steep edge they take in its tail.", "The empty d shell of Cs isn't projected on, though those of Ca, Sr and Ba are. So the other atoms' figures take in part of that weight, and can read up to about a fifth higher than they would beside one of those three.", "The rest of the states lies in shells that aren't named, such as most elements' outer s, or in no orbital, as between the atoms. Most metals' empty p shells aren't projected on, so their neighbours' counts and shares take in part of that weight.", "These states are calculated without spin–orbit coupling, which would split Br 4p and Cs 5p.", "The remaining notes are on the crystal's structure and ground state.", "r²SCAN+U+rVV10 can choose the wrong magnetic order, or give one to a crystal that really has none."], "caution": "The crystal's structure or ground state is in some doubt; see the notes after the results.", "structure": {"cell": {"a": 13.738, "b": 6.657, "c": 9.164, "beta": 112.11}, "sites": [["Cs", "2a", 0, 0, 0], ["Fe", "4i", 0.1996, 0, 0.6707], ["Br", "4i", 0.1808, 0, 0.4086], ["Br", "4i", 0.376, 0, 0.842], ["Br", "8j", 0.107, 0.263, 0.7324]], "relaxed_in": "r²SCAN+U+rVV10 (U = 2.5 eV on Fe)", "starting_structure": "a calculated one from the Alexandria database"}, "values": {"filled_shells": {"Cs 5p": {"electrons_per_atom": 6.0, "centre_eV": -6.68, "lower_mark_eV": -6.7, "upper_mark_eV": -6.5}, "Fe 3d": {"electrons_per_atom": 5.9, "centre_eV": -5.48, "lower_mark_eV": -6.2, "upper_mark_eV": -1.5}, "Br 4p": {"electrons_per_atom": 5.4, "centre_eV": -1.49, "lower_mark_eV": -3.3, "upper_mark_eV": -0.4}}, "states_at_the_fermi_level_per_eV_per_atom": 0.12, "mean_states_per_eV_per_atom_in_ranges_from_the_fermi_level": {"−1.5 to 0 eV": 1.46, "−0.3 to 0 eV": 0.54, "0 to 0.3 eV": 0.11, "0 to 1.5 eV": 0.061}, "shares_at_the_fermi_level_percent": {"Br 4p": 95, "Fe 3d": 3, "the rest": 2}, "states_at_the_fermi_level_per_eV_per_atom_of_its_element": {"Fe 3d": 0.021, "Br 4p": 0.15}}, "ground_state": {"method": "r²SCAN+U+rVV10", "program": "our DFT code", "energy_above_hull_meV_per_atom": 97, "magnetic_order": "antiferromagnetic"}, "notes_on_the_results": {"notes": ["Within 1.5 eV of the Fermi level the density of states, per eV and atom and averaged over about 0.1 eV, is highest (2.34) at −0.40 eV. It stays above half of that from −1.63 to −0.23 eV, which reaches beyond those 1.5 eV. Within 1.5 eV of the Fermi level it is lowest (0.000) at +1.25 eV.", "The remaining notes are on the crystal's structure and ground state.", "The crystal's relaxation moved far from the starting structure.", "The electrons with a U may settle in several states, and this is the lowest that a search found in this cell.", "The ground state's Fermi level lies about 0.6 eV below a gap of about 1.2 eV, with 2 holes between them for every 22 atoms.", "The crystal comes out as a metal with its U, which suits insulators: a U favours moments, and an order of charges or orbitals that would open a gap can be missed."]}, "run_times": {"this_property": ["Our DFT code, r²SCAN+U+rVV10 single point with density of states (22 atoms, 72 k-points, 480-point k-mesh for the density of states, spin-polarised): 9.3 min on 16 vCPUs (Intel Xeon)."]}}